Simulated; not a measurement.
{"formula": "Mg2InPN4", "space_group": "Pmn2_1", "property": "Seebeck coefficient against doping and temperature", "of": {"carriers": "holes"}, "method": {"name": "Boltzmann equation at a constant relaxation time, on HSE06's bands with spin–orbit coupling, as our own script fitted them to its levels and r²SCAN's", "program": "The DFT code and BoltzTraP2 26.3.1"}, "notes": ["BoltzTraP2 interpolated the bands from 179 k-points that symmetry leaves distinct, and misses further points near the edges by about 1 meV.", "Each mass is that of one parabolic band with as many holes and the same conductivity or Seebeck coefficient.", "The values without an axis are for grains of all orientations side by side.", "While one sign of carrier conducts, the coefficient depends on how the relaxation time changes with energy, and not on its length. The second set of values has scattering in proportion to the density of states, which in doped crystals missed measurements by more, nearly always falling short, and sometimes had the wrong sign.", "Doping only moves the Fermi level in the static crystal's bands, which is crude at 10²¹ per cm³. Phonon drag and polarons are left out, and whether the crystal can be so doped or so heated isn't calculated.", "The remaining notes are on the crystal's structure and ground state.", "The gap in r²SCAN is typically 20 to 30% too narrow, by our tests."], "caution": "Some of these results are doubtful; see the notes after them.", "values": {"net_doping_per_cm3": [1e+18, 1e+19, 1e+20, 1e+21], "seebeck_coefficient_microvolt_per_K": {"300 K": [660, 462, 268, 90], "600 K": [735, 537, 339, 149], "900 K": [782, 584, 386, 194]}, "seebeck_coefficient_with_scattering_by_density_of_states_microvolt_per_K": {"300 K": [578, 382, 204, 72], "600 K": [686, 488, 293, 108], "900 K": [732, 534, 336, 143]}, "seebeck_coefficient_by_axis_microvolt_per_K": {"a": {"300 K": [666, 468, 273, 90], "600 K": [729, 531, 333, 136], "900 K": [763, 565, 366, 169]}, "b": {"300 K": [614, 417, 222, 51], "600 K": [703, 505, 308, 137], "900 K": [783, 584, 388, 212]}, "c": {"300 K": [663, 466, 276, 110], "600 K": [775, 577, 380, 200], "900 K": [844, 645, 448, 259]}}, "conductivity_over_relaxation_time_1e18_per_ohm_m_s": {"300 K": [0.016, 0.16, 1.6, 14], "600 K": [0.013, 0.13, 1.3, 12], "900 K": [0.011, 0.1, 1.0, 9.4]}, "conductivity_over_relaxation_time_by_axis_1e18_per_ohm_m_s": {"a": {"300 K": [0.035, 0.35, 3.5, 32], "600 K": [0.029, 0.29, 2.9, 25], "900 K": [0.022, 0.22, 2.2, 19]}, "b": {"300 K": [0.0056, 0.056, 0.52, 2.8], "600 K": [0.0033, 0.033, 0.32, 2.3], "900 K": [0.0024, 0.024, 0.24, 2.1]}, "c": {"300 K": [0.0069, 0.069, 0.67, 6.4], "600 K": [0.0067, 0.067, 0.67, 6.8], "900 K": [0.0069, 0.069, 0.69, 7.0]}}, "fermi_level_below_the_valence_band_top_eV": {"300 K": [-0.13, -0.07, 0.0, 0.09], "600 K": [-0.32, -0.2, -0.08, 0.07], "900 K": [-0.53, -0.36, -0.18, 0.02]}, "conductivity_mass_in_electron_masses": {"300 K": [1.8, 1.8, 1.8, 2.1], "600 K": [2.2, 2.2, 2.2, 2.4], "900 K": [2.7, 2.7, 2.7, 3.0]}, "seebeck_mass_in_electron_masses": {"300 K": [3.6, 3.6, 3.6, 3.2], "600 K": [3.2, 3.2, 3.2, 3.0], "900 K": [3.1, 3.1, 3.1, 3.0]}, "highest_power_factor_over_relaxation_time_1e10_W_per_m_K2_s": {"300 K": 15, "600 K": 26, "900 K": 36}, "doping_at_that_power_factor_per_cm3": {"300 K": 4e+20, "600 K": 7e+20, "900 K": 1e+21}, "seebeck_coefficient_at_that_power_factor_microvolt_per_K": {"300 K": 164, "600 K": 176, "900 K": 194}, "gap_of_these_bands_eV": 3.22}, "structure": {"cell": {"a": 6.433, "b": 5.662, "c": 5.23}, "sites": [["Mg", "4b", 0.2472, 0.169, 0], ["In", "2a", 0, 0.3522, 0.4981], ["P", "2a", 0, 0.676, 0.9925], ["N", "2a", 0, 0.3938, 0.0828], ["N", "2a", 0, 0.6898, 0.6775], ["N", "4b", 0.2078, 0.8188, 0.1046]], "relaxed_in": "r²SCAN", "starting_structure": "a calculated one from the Alexandria database"}, "ground_state": {"method": "r²SCAN", "program": "dft", "energy_above_hull_meV_per_atom": 8, "magnetic_order": "none"}, "notes_on_the_results": {"notes": ["The bands are r²SCAN's, corrected by a fit to HSE06's own levels at 40 k-points. Near the edges the fit misses a point that is left out of it by about 3 meV, on average.", "The bands have a gap of 3.22 eV, against a gap of 2.36 eV in r²SCAN with spin–orbit coupling.", "Within 0.3 eV of their top, the valence bands have maxima at the zone-boundary point k = (0, 0.5, 0) (one valley), at Γ (one valley, 0.02 eV lower) and at the zone-boundary point k = (0.5, 0, 0.5) (one valley, shared by 2 bands, 0.20 eV lower). Here k is in the reciprocal axes of the conventional cell. Valleys with a barrier of under 15 meV between them count as one.", "The highest power factor is sought among the dopings of 10¹⁷ to 10²¹ per cm³ that give the coefficient the carriers' own sign, and leave the Fermi level within 0.5 eV of the gap. At 900 K it is still rising at one of those limits."], "on_the_method": {"known_error": "In our only tests with gaps over 1 eV in r²SCAN, on three oxides and TiCoSb, whose gaps reach 2.2 eV, it fell short of all 14 measured coefficients, typically by a third."}}, "run_times": {"this_property": ["r²SCAN+SOC single point with band energies, 5 runs (16 atoms, 48 k-points): from 16 s (bands at 5 k-points) to 48 s (bands at 121 k-points) on 16 vCPUs (AMD EPYC), summing to 2.4 min.", "Gaussian-process model of a hybrid's correction to the bands, 3 runs: 2 s each on 4 vCPUs, summing to 6 s.", "HSE06+SOC single point with band energies, 2 runs (16 atoms, 24 k-points, light settings): 2.5 min (bands at 12 k-points) and 4.2 min (bands at 18 k-points) on 16 vCPUs (AMD EPYC).", "BoltzTraP2, band interpolation and Boltzmann transport (16 atoms, 16 bands, 179 irreducible k-points): 7 s on 4 vCPUs (AMD EPYC).", "BoltzTraP2, band interpolation and search for valleys (16 atoms, 16 bands, 179 irreducible k-points): 4 s on 4 vCPUs (AMD EPYC).", "Together these used 2.4 vCPU-hours."]}}